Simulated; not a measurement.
{"formula": "La3Ir", "space_group": "Pnma", "property": "magnetic moments under pressure", "method": {"name": "r²SCAN, from cells of slightly less and more volume with the shape and atoms relaxed, at 0 K", "program": "dft", "known_error": "In our tests of r²SCAN on three strongly magnetic metals, the net moment's fall with pressure was within 12% of the measured one in two of them, but three times too small in YFe₂, and in 29 crystals whose d ln m/d ln V was 1 or more, another meta-GGA found no magnetic order in half, and typically differed by a factor of two in the rest."}, "notes": ["The values leave out spin–orbit coupling."], "caution": "Some of these results are doubtful; see the notes after them.", "values": {"log_moment_slope_with_log_volume": 2.42, "hydrostatic_bulk_modulus_GPa": 36.9}, "structure": {"cell": {"a": 7.391, "b": 10.252, "c": 6.72}, "sites": [["La", "4c", 0.0483, 0.25, 0.1472], ["La", "8d", 0.1598, 0.0688, 0.6756], ["Ir", "4c", 0.3751, 0.25, 0.9345]], "relaxed_in": "r²SCAN", "starting_structure": "a calculated one from the Materials Project"}, "ground_state": {"method": "r²SCAN", "program": "dft", "energy_above_hull_meV_per_atom": 0, "magnetic_order": "ferromagnetic"}, "notes_on_the_results": {"notes": ["With 2% less and more volume (steps of 0.02 in ln V), and the shape and atoms relaxed, in the same magnetic order, the pressure changes by +0.76 and −0.71 GPa, which is a bulk modulus of 36.9 GPa. Each 1% of volume changes a by 0.20%, b by 0.45% and c by 0.35%.", "The integral of the spin density's size, which is 0.26 μB per atom, changes by −5.24% when squeezed and by +4.45% when stretched, so d ln m/d ln V is 2.42. The net moment changes by −0.012 and 0.000 μB per formula unit.", "In this method a strain lowers the structure's energy, so it is mechanically unstable, and these results are for it with its symmetry kept.", "The remaining notes are on the crystal's structure and ground state.", "DFT often gives a metal weak moments that the real one lacks, so this one's may not be real."]}, "run_times": {"this_property": ["r²SCAN relaxation in a fixed cell, 6 runs (16 atoms, 180 k-points, spin-polarised): from 2.3 min (2 steps) to 4.0 min (4 steps) on 16 vCPUs (AMD EPYC), summing to 21 min."]}}